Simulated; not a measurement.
{"formula": "ZnTe", "space_group": "F-43m", "property": "an insulator's onset of absorption, refractive index and limiting solar efficiency", "method": {"name": "an absorption spectrum, starting from the crystal as relaxed in r²SCAN+rVV10", "program": "dft", "settings": {"gap": "own", "wavelength": 589, "thickness": 500}, "run_in": "r²SCAN+rVV10", "by_quantity": ["optical gap: r²SCAN+rVV10 with independent particles and r²SCAN+rVV10's gap, where absorption reaches 1 per μm", "birefringence: r²SCAN+rVV10 with independent particles and r²SCAN+rVV10's gap, at long wavelengths; in size", "electronic permittivity: r²SCAN+rVV10 with independent particles and r²SCAN+rVV10's gap", "refractive index: r²SCAN+rVV10 with independent particles and r²SCAN+rVV10's gap, at long wavelengths"], "in_general": "Direct transitions are summed as independent particles, usually on r²SCAN's bands, and all are moved by one shift, to the chosen method's least direct gap. Excitons, local fields, phonons and spin–orbit coupling are left out. Abbe numbers are typically a quarter too high, and absorption near the edge is often only half the measured. The DFT code gives the shifted dielectric function and the gap's transitions, from few k-points, since it interpolates by k·p theory. Our own scripts work out the absorption, indices, Kane energy and a film's limiting efficiency under NREL's ASTM G173 spectrum."}, "structure": {"cell": {"a": 6.082}, "sites": [["Zn", "4a", 0, 0, 0], ["Te", "4c", 0.25, 0.25, 0.25]], "relaxed_in": "r²SCAN+rVV10", "starting_structure": "a measured one from the Crystallography Open Database"}, "values": {"photon_energy_at_which_absorption_reaches_1_per_μm_in_eV": 1.88, "height_of_the_onset_of_absorption_above_the_band_gap_in_eV": 0.05, "Kane_energy_of_the_transition_across_the_least_direct_gap_in_eV": 15.08, "spread_of_the_onset_of_absorption_between_polarisations_in_eV": 0, "absorption_coefficient_at_589_nm_in_per_μm": 2.48, "limiting_solar_efficiency_of_a_film_500_nm_thick_in_%": 23.8, "refractive_index_at_589_nm": 3.25, "refractive_index_at_589_nm_if_that_lies_below_the_direct_gap": null, "long-wave_refractive_index_by_independent_particles": 2.85, "electronic_permittivity_by_independent_particles": 8.1, "birefringence_at_589_nm": 0, "birefringence_at_589_nm_if_that_lies_below_the_direct_gap": null, "long-wave_birefringence_by_independent_particles": 0, "Abbe_number": null}, "notes_on_the_results": {"notes": ["Optical spectrum by independent particles, in the DFT code with r²SCAN+rVV10, without excitons, local fields, phonons or spin–orbit coupling. The least direct gap is the same as in r²SCAN+rVV10, 1.83 eV. That is also its band gap.", "The transition across r²SCAN+rVV10's least direct gap, at Γ, is allowed: its Kane energy 2|p|²/m is 15.08 eV, as a mean over polarisations. That is summed over the 3 transitions within about 0.03 eV of the lowest.", "Averaged over polarisations, absorption reaches 1 per μm (10⁴ cm⁻¹) at 1.88 eV, which is 0.05 eV above the band gap of 1.83 eV, and 10 per μm at 2.93 eV. At 589 nm (2.10 eV) it is 2.5 per μm.", "Up to 9 eV, the mean ε₂ has peaks of 9.7 at 3.3 eV, 25 at 4.8 eV and 10 at 6.2 eV.", "With the ions held, the mean permittivity is 8.10 in the static limit, for a long-wave index of 2.85. At 589 nm the refractive index is 3.25. That photon's energy lies above the direct gap, so the index there is the real part of a complex one, and can change fast with the wavelength. The index rises by 0.2365 from 656 to 486 nm, for an Abbe number of 9.5, which doesn't count, since the crystal absorbs at or near those wavelengths.", "Sunlight (AM1.5G) offers 18.7 mA/cm² above the band gap of 1.83 eV, of which a film 500 nm thick on a mirror, with no reflection at its front, absorbs 16.8. With only the radiative loss of a perfect absorber with that gap, the film's efficiency would be 23.8%."]}, "run_times": {"this_calculation": ["r²SCAN+rVV10 single point with independent-particle optics, 2 runs (2 atoms, 7×7×7 k-mesh): 6 s (11 empty bands) and 9 s (1 k-point for the optics, 5 empty bands) on 4 vCPUs (Intel Xeon)."]}}